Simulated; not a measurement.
{"material": "amorphous Hf₀.₉Ga₀.₁O₁.₄₂N₀.₃₅ on 4H-SiC", "family": "amorphous insulators on GaN and silicon carbide", "design": {"channel": "4H-SiC", "host": "Hf", "guest": "Ga", "share": 0.1, "nitrogen": 0.2}, "what": "one periodic stack of amorphous Hf₀.₉Ga₀.₁O₁.₄₂N₀.₃₅ and 4H-SiC(0001), with two interfaces", "formula": "Ga4Hf35C120H24N16O64Si120", "method": "Quenched from the melt with the learned potential PET-MAD, and partly relaxed in r²SCAN with the channel's inner planes held. The barriers use this stack's line-up, HSE06 edges for the channel, and dielectric-dependent PBE0 edges for the vibrating glass. The channel is two mirrored halves, whose backs are capped with hydrogen and face each other across a gap.", "check_against_measurements": {"summary": "Barriers for holes were compared with 18 photoemission values from three groups, mostly of simple oxides on GaN. A change of insulator within one group's values was 0.63 eV off, against 1.03 eV for predicting no change, but among the metal oxides alone it was hardly better than predicting no change. Barriers for electrons failed the same check (1.6 eV off, no better than no change), and oxynitrides, the interface's own dipole and the other properties are unchecked.", "properties": {"barrier for holes": {"bar": "missed, with an error in a change of 0.63 eV, where 0.5 was allowed and predicting no change gives 1.03", "least_change_taken_as_resolved": "0.65 eV"}}, "failed": {"barrier for electrons": "an error in a change of 1.63 eV, against a bar of 0.50 and 1.60 for predicting no change"}}, "known_limit": "Against 12 measured cases on GaN and SiC, ten of this method's conduction edges were within about 0.8 eV, as often high as low. MgO's was about 3 eV too low, and that of an oxide of Al and Ti 1.5 eV too high. So a change in the barrier for electrons between insulators was no better than predicting none.", "caveats": ["By our own rule, a cell is partly crystallised if its cations' strongest Bragg peak is over half a perfect crystal's. Glassy ones have 0.15 to 0.4 of it, and some lie between.", "The hybrid's gaps of these glasses can miss those of real films by about 2 eV either way. Silica's is 9.9 eV against a measured 8.9 (Afanas'ev and Stesmans, 2000), and MgO's barriers on GaN are 2.3 eV for holes and 0.1 for electrons, against a measured 1.2 and 2.8 (Supardan and colleagues, 2019)."], "against_photoemission": "This very pair wasn't compared. In the check's HfO₂ on 4H-SiC, the insulator's conduction edge over the channel's valence edge is 0.23 eV above one group's measured value, and the barrier for holes is 0.57 eV above one group's measured value. Nitrogen moves the valence edge, and this design may miss by another amount.", "quench_ps": 13.8, "partly_crystallised": false, "strongest_bragg_peak_of_the_cations": 0.481, "barriers_ev": {"electrons": 0.49, "holes": 1.119}, "r2scan_gap_at_one_k_point_ev": 0.621, "largest_force_left_ev_angstrom": 0.039, "structure_from_learned_potential": {"lattice_angstrom": [[9.228, 5.328, 0.0], [-9.228, 5.328, 0.0], [0.0, 0.0, 45.985]], "sites_fractional": [["Si", 0.007, 0.5015, 0.5978], ["Si", 0.1725, 0.8338, 0.5951], ["Si", 0.0056, 0.0022, 0.5975], ["Si", 0.171, 0.3332, 0.5971], ["Si", 0.3392, 0.6667, 0.5965], ["Si", 0.3401, 0.1695, 0.596], ["Si", 0.5049, 0.5001, 0.5954], ["Si", 0.6726, 0.8361, 0.5957], ["Si", 0.5069, 0.9969, 0.5955], ["Si", 0.6755, 0.338, 0.5972], ["Si", 0.8407, 0.6671, 0.5955], ["Si", 0.8403, 0.1695, 0.5961], ["C", 0.1731, 0.6681, 0.5826], ["C", 0.3401, 0.0017, 0.5825], ["C", 0.1715, 0.1668, 0.5826], ["C", 0.3375, 0.4994, 0.5829], ["C", 0.5054, 0.8325, 0.5816], ["C", 0.5066, 0.3349, 0.5825], ["C", 0.672, 0.6678, 0.5827], ["C", 0.8392, 0.0016, 0.5824], ["C", 0.6714, 0.1687, 0.5834], ["C", 0.8388, 0.5013, 0.5824], ["C", 0.005, 0.8351, 0.5827], ["C", 0.006, 0.3346, 0.5827], ["Si", 0.1676, 0.6666, 0.5416], ["Si", 0.3344, 0.0002, 0.5413], ["Si", 0.1669, 0.1665, 0.5416], ["Si", 0.3335, 0.4996, 0.5415], ["Si", 0.5007, 0.8331, 0.541], ["Si", 0.5012, 0.3337, 0.5413], ["Si", 0.6674, 0.6668, 0.5413], ["Si", 0.8346, 0.0005, 0.5414], ["Si", 0.6675, 0.1674, 0.5417], ["Si", 0.8341, 0.5, 0.5415], ["Si", 0.0006, 0.8337, 0.5414], ["Si", 0.0011, 0.3335, 0.5417], ["C", 0.1667, 0.5, 0.5276], ["C", 0.3333, 0.8333, 0.5276], ["C", 0.1667, 1.0, 0.5276], ["C", 0.3333, 0.3333, 0.5276], ["C", 0.5, 0.6667, 0.5276], ["C", 0.5, 0.1667, 0.5276], ["C", 0.6667, 0.5, 0.5276], ["C", 0.8333, 0.8333, 0.5276], ["C", 0.6667, 1.0, 0.5276], ["C", 0.8333, 0.3333, 0.5276], ["C", 0.0, 0.6667, 0.5276], ["C", 0.0, 0.1667, 0.5276], ["Si", 0.1667, 0.5, 0.4864], ["Si", 0.3333, 0.8333, 0.4864], ["Si", 0.1667, 1.0, 0.4864], ["Si", 0.3333, 0.3333, 0.4864], ["Si", 0.5, 0.6667, 0.4864], ["Si", 0.5, 0.1667, 0.4864], ["Si", 0.6667, 0.5, 0.4864], ["Si", 0.8333, 0.8333, 0.4864], ["Si", 0.6667, 1.0, 0.4864], ["Si", 0.8333, 0.3333, 0.4864], ["Si", 0.0, 0.6667, 0.4864], ["Si", 0.0, 0.1667, 0.4864], ["C", 0.1667, 0.6667, 0.4727], ["C", 0.3333, 0.0, 0.4727], ["C", 0.1667, 0.1667, 0.4727], ["C", 0.3333, 0.5, 0.4727], ["C", 0.5, 0.8333, 0.4727], ["C", 0.5, 0.3333, 0.4727], ["C", 0.6667, 0.6667, 0.4727], ["C", 0.8333, 0.0, 0.4727], ["C", 0.6667, 0.1667, 0.4727], ["C", 0.8333, 0.5, 0.4727], ["C", 0.0, 0.8333, 0.4727], ["C", 0.0, 0.3333, 0.4727], ["Si", 0.1667, 0.6667, 0.4317], ["Si", 0.3333, 0.0, 0.4317], ["Si", 0.1667, 0.1667, 0.4317], ["Si", 0.3333, 0.5, 0.4317], ["Si", 0.5, 0.8333, 0.4317], ["Si", 0.5, 0.3333, 0.4317], ["Si", 0.6667, 0.6667, 0.4317], ["Si", 0.8333, 0.0, 0.4317], ["Si", 0.6667, 0.1667, 0.4317], ["Si", 0.8333, 0.5, 0.4317], ["Si", 0.0, 0.8333, 0.4317], ["Si", 0.0, 0.3333, 0.4317], ["C", 1.0, 0.5, 0.4181], ["C", 0.1667, 0.8333, 0.4181], ["C", 0.0, 0.0, 0.4181], ["C", 0.1667, 0.3333, 0.4181], ["C", 0.3333, 0.6667, 0.4181], ["C", 0.3333, 0.1667, 0.4181], ["C", 0.5, 0.5, 0.4181], ["C", 0.6667, 0.8333, 0.4181], ["C", 0.5, 1.0, 0.4181], ["C", 0.6667, 0.3333, 0.4181], ["C", 0.8333, 0.6667, 0.4181], ["C", 0.8333, 0.1667, 0.4181], ["Si", 1.0, 0.5, 0.3769], ["Si", 0.1667, 0.8333, 0.3769], ["Si", 0.0, 0.0, 0.3769], ["Si", 0.1667, 0.3333, 0.3769], ["Si", 0.3333, 0.6667, 0.3769], ["Si", 0.3333, 0.1667, 0.3769], ["Si", 0.5, 0.5, 0.3769], ["Si", 0.6667, 0.8333, 0.3769], ["Si", 0.5, 1.0, 0.3769], ["Si", 0.6667, 0.3333, 0.3769], ["Si", 0.8333, 0.6667, 0.3769], ["Si", 0.8333, 0.1667, 0.3769], ["C", 0.1667, 0.6667, 0.3632], ["C", 0.3333, 0.0, 0.3632], ["C", 0.1667, 0.1667, 0.3632], ["C", 0.3333, 0.5, 0.3632], ["C", 0.5, 0.8333, 0.3632], ["C", 0.5, 0.3333, 0.3632], ["C", 0.6667, 0.6667, 0.3632], ["C", 0.8333, 0.0, 0.3632], ["C", 0.6667, 0.1667, 0.3632], ["C", 0.8333, 0.5, 0.3632], ["C", 0.0, 0.8333, 0.3632], ["C", 0.0, 0.3333, 0.3632], ["H", 0.1667, 0.6667, 0.3399], ["H", 0.3333, 0.0, 0.3399], ["H", 0.1667, 0.1667, 0.3399], ["H", 0.3333, 0.5, 0.3399], ["H", 0.5, 0.8333, 0.3399], ["H", 0.5, 0.3333, 0.3399], ["H", 0.6667, 0.6667, 0.3399], ["H", 0.8333, 0.0, 0.3399], ["H", 0.6667, 0.1667, 0.3399], ["H", 0.8333, 0.5, 0.3399], ["H", 0.0, 0.8333, 0.3399], ["H", 0.0, 0.3333, 0.3399], ["Si", 0.9988, 0.4997, 0.0004], ["Si", 0.166, 0.835, 0.0001], ["Si", 0.9929, 0.9976, 0.9993], ["Si", 0.1628, 0.3323, 0.0012], ["Si", 0.3302, 0.6706, 0.9981], ["Si", 0.3304, 0.1686, 0.0013], ["Si", 0.4918, 0.5006, 0.0004], ["Si", 0.6613, 0.8385, 0.9983], ["Si", 0.4964, 0.002, 0.9988], ["Si", 0.6596, 0.3395, 0.9987], ["Si", 0.8301, 0.6663, 0.008], ["Si", 0.83, 0.1714, 0.9993], ["C", 0.1636, 0.6677, 0.0131], ["C", 0.3305, 0.0009, 0.0138], ["C", 0.161, 0.1635, 0.0137], ["C", 0.3282, 0.5032, 0.0137], ["C", 0.4963, 0.835, 0.0132], ["C", 0.4951, 0.336, 0.0145], ["C", 0.6636, 0.6697, 0.0125], ["C", 0.8292, 0.0019, 0.0127], ["C", 0.6625, 0.1708, 0.0123], ["C", 0.8321, 0.4997, 0.0139], ["C", 0.9986, 0.8341, 0.0139], ["C", 0.9969, 0.3348, 0.0143], ["Si", 0.1669, 0.6667, 0.0545], ["Si", 0.3335, 0.0001, 0.0547], ["Si", 0.1655, 0.1661, 0.0548], ["Si", 0.3321, 0.5007, 0.0546], ["Si", 0.4994, 0.8339, 0.0542], ["Si", 0.4988, 0.3332, 0.055], ["Si", 0.6655, 0.6675, 0.0552], ["Si", 0.8324, 0.0009, 0.0542], ["Si", 0.6654, 0.167, 0.054], ["Si", 0.8333, 0.499, 0.0556], ["Si", 0.0007, 0.8342, 0.0556], ["Si", 0.9996, 0.3336, 0.055], ["C", 0.1667, 0.5, 0.0683], ["C", 0.3333, 0.8333, 0.0683], ["C", 0.1667, 1.0, 0.0683], ["C", 0.3333, 0.3333, 0.0683], ["C", 0.5, 0.6667, 0.0683], ["C", 0.5, 0.1667, 0.0683], ["C", 0.6667, 0.5, 0.0683], ["C", 0.8333, 0.8333, 0.0683], ["C", 0.6667, 1.0, 0.0683], ["C", 0.8333, 0.3333, 0.0683], ["C", 0.0, 0.6667, 0.0683], ["C", 0.0, 0.1667, 0.0683], ["Si", 0.1667, 0.5, 0.1095], ["Si", 0.3333, 0.8333, 0.1095], ["Si", 0.1667, 1.0, 0.1095], ["Si", 0.3333, 0.3333, 0.1095], ["Si", 0.5, 0.6667, 0.1095], ["Si", 0.5, 0.1667, 0.1095], ["Si", 0.6667, 0.5, 0.1095], ["Si", 0.8333, 0.8333, 0.1095], ["Si", 0.6667, 1.0, 0.1095], ["Si", 0.8333, 0.3333, 0.1095], ["Si", 0.0, 0.6667, 0.1095], ["Si", 0.0, 0.1667, 0.1095], ["C", 0.1667, 0.6667, 0.1232], ["C", 0.3333, 0.0, 0.1232], ["C", 0.1667, 0.1667, 0.1232], ["C", 0.3333, 0.5, 0.1232], ["C", 0.5, 0.8333, 0.1232], ["C", 0.5, 0.3333, 0.1232], ["C", 0.6667, 0.6667, 0.1232], ["C", 0.8333, 0.0, 0.1232], ["C", 0.6667, 0.1667, 0.1232], ["C", 0.8333, 0.5, 0.1232], ["C", 0.0, 0.8333, 0.1232], ["C", 0.0, 0.3333, 0.1232], ["Si", 0.1667, 0.6667, 0.1643], ["Si", 0.3333, 0.0, 0.1643], ["Si", 0.1667, 0.1667, 0.1643], ["Si", 0.3333, 0.5, 0.1643], ["Si", 0.5, 0.8333, 0.1643], ["Si", 0.5, 0.3333, 0.1643], ["Si", 0.6667, 0.6667, 0.1643], ["Si", 0.8333, 0.0, 0.1643], ["Si", 0.6667, 0.1667, 0.1643], ["Si", 0.8333, 0.5, 0.1643], ["Si", 0.0, 0.8333, 0.1643], ["Si", 0.0, 0.3333, 0.1643], ["C", 1.0, 0.5, 0.1778], ["C", 0.1667, 0.8333, 0.1778], ["C", 0.0, 0.0, 0.1778], ["C", 0.1667, 0.3333, 0.1778], ["C", 0.3333, 0.6667, 0.1778], ["C", 0.3333, 0.1667, 0.1778], ["C", 0.5, 0.5, 0.1778], ["C", 0.6667, 0.8333, 0.1778], ["C", 0.5, 1.0, 0.1778], ["C", 0.6667, 0.3333, 0.1778], ["C", 0.8333, 0.6667, 0.1778], ["C", 0.8333, 0.1667, 0.1778], ["Si", 1.0, 0.5, 0.219], ["Si", 0.1667, 0.8333, 0.219], ["Si", 0.0, 0.0, 0.219], ["Si", 0.1667, 0.3333, 0.219], ["Si", 0.3333, 0.6667, 0.219], ["Si", 0.3333, 0.1667, 0.219], ["Si", 0.5, 0.5, 0.219], ["Si", 0.6667, 0.8333, 0.219], ["Si", 0.5, 1.0, 0.219], ["Si", 0.6667, 0.3333, 0.219], ["Si", 0.8333, 0.6667, 0.219], ["Si", 0.8333, 0.1667, 0.219], ["C", 0.1667, 0.6667, 0.2327], ["C", 0.3333, 0.0, 0.2327], ["C", 0.1667, 0.1667, 0.2327], ["C", 0.3333, 0.5, 0.2327], ["C", 0.5, 0.8333, 0.2327], ["C", 0.5, 0.3333, 0.2327], ["C", 0.6667, 0.6667, 0.2327], ["C", 0.8333, 0.0, 0.2327], ["C", 0.6667, 0.1667, 0.2327], ["C", 0.8333, 0.5, 0.2327], ["C", 0.0, 0.8333, 0.2327], ["C", 0.0, 0.3333, 0.2327], ["H", 0.1667, 0.6667, 0.256], ["H", 0.3333, 0.0, 0.256], ["H", 0.1667, 0.1667, 0.256], ["H", 0.3333, 0.5, 0.256], ["H", 0.5, 0.8333, 0.256], ["H", 0.5, 0.3333, 0.256], ["H", 0.6667, 0.6667, 0.256], ["H", 0.8333, 0.0, 0.256], ["H", 0.6667, 0.1667, 0.256], ["H", 0.8333, 0.5, 0.256], ["H", 0.0, 0.8333, 0.256], ["H", 0.0, 0.3333, 0.256], ["O", 0.9567, 0.0077, 0.7784], ["Hf", 0.3091, 0.3958, 0.7612], ["N", 0.1956, 0.998, 0.6823], ["Hf", 0.4217, 0.3549, 0.8333], ["N", 0.0607, 0.4401, 0.7981], ["O", 0.3452, 0.8327, 0.6812], ["O", 0.1081, 0.9849, 0.7398], ["N", 0.939, 0.6628, 0.9251], ["O", 0.3476, 0.2852, 0.6904], ["O", 0.9741, 0.087, 0.8475], ["N", 0.6105, 0.8674, 0.792], ["O", 0.7827, 0.3838, 0.7857], ["O", 0.6829, 0.8638, 0.85], ["O", 0.3371, 0.1723, 0.9655], ["Hf", 0.9399, 0.3617, 0.7611], ["O", 0.9768, 0.9649, 0.9646], ["O", 0.2963, 0.3107, 0.9139], ["Hf", 0.1877, 0.6631, 0.7086], ["N", 0.6749, 0.8349, 0.6338], ["Ga", 0.0472, 0.3328, 0.7017], ["O", 0.6447, 0.8385, 0.9632], ["O", 0.0456, 0.5362, 0.7394], ["O", 0.4418, 0.2174, 0.8582], ["O", 0.726, 0.1615, 0.8553], ["O", 0.7219, 0.4038, 0.8542], ["Hf", 0.4859, 0.7112, 0.8223], ["Hf", 0.3165, 0.0179, 0.9354], ["O", 0.0053, 0.1395, 0.6903], ["N", 0.1467, 0.9899, 0.9087], ["Hf", 0.9114, 0.5617, 0.8804], ["O", 0.8365, 0.1585, 0.6316], ["O", 0.5833, 0.4341, 0.8022], ["Hf", 0.9828, 0.8191, 0.7698], ["O", 0.477, 0.5052, 0.9658], ["O", 0.8701, 0.1789, 0.8063], ["O", 0.1779, 0.8484, 0.6312], ["Hf", 0.1568, 0.1672, 0.8883], ["O", 0.1124, 0.7708, 0.7885], ["O", 0.4819, 0.1869, 0.9162], ["Hf", 0.0213, 0.8219, 0.6626], ["O", 0.8053, 0.3729, 0.9062], ["O", 0.5215, 0.5013, 0.632], ["O", 0.6617, 0.9864, 0.6848], ["O", 0.3307, 0.8506, 0.9188], ["O", 0.6341, 0.0298, 0.9049], ["O", 0.5022, 0.9751, 0.6314], ["Hf", 0.4768, 0.3692, 0.9368], ["Hf", 0.5392, 0.7495, 0.7544], ["Ga", 0.8141, 0.4783, 0.9412], ["O", 0.3715, 0.7309, 0.7351], ["N", 0.0038, 0.502, 0.6336], ["Ga", 0.6772, 0.6696, 0.6497], ["O", 0.323, 0.6863, 0.9626], ["O", 0.5474, 0.5589, 0.7413], ["O", 0.8204, 0.6378, 0.7491], ["O", 0.8393, 0.7748, 0.8049], ["O", 0.4835, 0.9944, 0.9632], ["O", 0.7785, 0.8597, 0.9051], ["Hf", 0.8739, 0.47, 0.6641], ["O", 0.2604, 0.3008, 0.8012], ["Hf", 0.3559, 0.9983, 0.6563], ["N", 0.1007, 0.2944, 0.7423], ["Hf", 0.1496, 0.6703, 0.9329], ["Hf", 0.8072, 0.9634, 0.8109], ["N", 0.5458, 0.5712, 0.8448], ["Hf", 0.3121, 0.1102, 0.72], ["O", 0.8664, 0.307, 0.6901], ["O", 0.6158, 0.5079, 0.9082], ["N", 0.0072, 0.0045, 0.6355], ["O", 0.1666, 0.8399, 0.9642], ["O", 0.1788, 0.3225, 0.6326], ["N", 0.9779, 0.1487, 0.9069], ["Hf", 0.2096, 0.5386, 0.873], ["Hf", 0.627, 0.6695, 0.8851], ["N", 0.6547, 0.3761, 0.9633], ["Hf", 0.6525, 0.1433, 0.7116], ["Hf", 0.7536, 0.5953, 0.828], ["Hf", 0.6437, 0.4279, 0.7595], ["O", 0.1236, 0.6631, 0.8865], ["N", 0.3513, 0.1774, 0.6339], ["Hf", 0.7262, 0.678, 0.7112], ["O", 0.5636, 0.6761, 0.6842], ["N", 0.0065, 0.662, 0.6877], ["Hf", 0.9516, 0.8691, 0.9266], ["O", 0.3575, 0.6705, 0.6316], ["O", 0.7524, 0.8535, 0.7351], ["O", 0.9939, 0.4964, 0.9639], ["O", 0.4077, 0.2827, 0.7515], ["O", 0.2477, 0.3474, 0.8569], ["N", 0.0178, 0.3937, 0.8559], ["O", 0.1524, 0.3175, 0.9662], ["Hf", 0.8459, 0.3453, 0.8266], ["O", 0.6957, 0.3311, 0.7308], ["O", 0.6891, 0.5176, 0.6802], ["Hf", 0.0842, 0.29, 0.8247], ["Hf", 0.9478, 0.0683, 0.7372], ["Hf", 0.8323, 0.0155, 0.6583], ["Hf", 0.6141, 0.2239, 0.8819], ["Hf", 0.5151, 0.3416, 0.661], ["O", 0.8422, 0.6718, 0.6324], ["Hf", 0.5184, 0.8551, 0.9322], ["O", 0.4103, 0.5862, 0.7847], ["O", 0.1948, 0.504, 0.6906], ["O", 0.8409, 0.1873, 0.9642], ["Hf", 0.0102, 0.2967, 0.9375], ["O", 0.8487, 0.8317, 0.6811], ["O", 0.8056, 0.1432, 0.741], ["Ga", 0.1322, 0.6354, 0.8111], ["O", 0.5226, 0.1716, 0.6797], ["O", 0.4662, 0.6939, 0.902], ["N", 0.2914, 0.6714, 0.8365], ["O", 0.4524, 0.051, 0.7301], ["Hf", 0.4924, 0.7929, 0.662], ["O", 0.8242, 0.6858, 0.8681], ["O", 0.1449, 0.4881, 0.9179], ["Hf", 0.7975, 0.0395, 0.8796], ["O", 0.6797, 0.3512, 0.6336], ["O", 0.9461, 0.5839, 0.8321], ["Hf", 0.1781, 0.1737, 0.6587]]}, "structure_after_r2scan": {"lattice_angstrom": [[9.228, 5.328, 0.0], [-9.228, 5.328, 0.0], [0.0, 0.0, 45.985]], "sites_fractional": [["Si", 0.0051, 0.4997, 0.5973], ["Si", 0.1717, 0.8335, 0.5952], ["Si", 0.004, 0.001, 0.5974], ["Si", 0.1701, 0.3319, 0.5967], ["Si", 0.3379, 0.665, 0.5958], ["Si", 0.3391, 0.1684, 0.596], ["Si", 0.5041, 0.4992, 0.5952], ["Si", 0.6708, 0.8348, 0.5955], ["Si", 0.5045, 0.995, 0.5952], ["Si", 0.6739, 0.337, 0.5965], ["Si", 0.8395, 0.6657, 0.5951], ["Si", 0.8383, 0.1678, 0.5958], ["C", 0.1718, 0.6673, 0.5826], ["C", 0.3388, 0.0007, 0.5825], ["C", 0.1706, 0.1657, 0.5825], ["C", 0.3366, 0.4981, 0.5826], ["C", 0.504, 0.8313, 0.5814], ["C", 0.5053, 0.334, 0.5823], ["C", 0.6712, 0.667, 0.5826], ["C", 0.8376, 0.0005, 0.5823], ["C", 0.6697, 0.1673, 0.5833], ["C", 0.8378, 0.5003, 0.582], ["C", 0.0041, 0.834, 0.5827], ["C", 0.0047, 0.3331, 0.5826], ["Si", 0.1674, 0.6666, 0.5415], ["Si", 0.3342, 0.0001, 0.5413], ["Si", 0.1668, 0.1662, 0.5416], ["Si", 0.3335, 0.4993, 0.5414], ["Si", 0.5006, 0.8329, 0.5409], ["Si", 0.5008, 0.3334, 0.5413], ["Si", 0.6673, 0.6667, 0.5412], ["Si", 0.8344, 0.0002, 0.5414], ["Si", 0.6671, 0.167, 0.5416], ["Si", 0.8339, 0.4999, 0.5413], ["Si", 0.0006, 0.8336, 0.5414], ["Si", 0.0009, 0.3332, 0.5416], ["C", 0.1667, 0.5, 0.5276], ["C", 0.3333, 0.8333, 0.5276], ["C", 0.1667, 1.0, 0.5276], ["C", 0.3333, 0.3333, 0.5276], ["C", 0.5, 0.6667, 0.5276], ["C", 0.5, 0.1667, 0.5276], ["C", 0.6667, 0.5, 0.5276], ["C", 0.8333, 0.8333, 0.5276], ["C", 0.6667, 1.0, 0.5276], ["C", 0.8333, 0.3333, 0.5276], ["C", 0.0, 0.6667, 0.5276], ["C", 0.0, 0.1667, 0.5276], ["Si", 0.1667, 0.5, 0.4864], ["Si", 0.3333, 0.8333, 0.4864], ["Si", 0.1667, 1.0, 0.4864], ["Si", 0.3333, 0.3333, 0.4864], ["Si", 0.5, 0.6667, 0.4864], ["Si", 0.5, 0.1667, 0.4864], ["Si", 0.6667, 0.5, 0.4864], ["Si", 0.8333, 0.8333, 0.4864], ["Si", 0.6667, 1.0, 0.4864], ["Si", 0.8333, 0.3333, 0.4864], ["Si", 0.0, 0.6667, 0.4864], ["Si", 0.0, 0.1667, 0.4864], ["C", 0.1667, 0.6667, 0.4727], ["C", 0.3333, 0.0, 0.4727], ["C", 0.1667, 0.1667, 0.4727], ["C", 0.3333, 0.5, 0.4727], ["C", 0.5, 0.8333, 0.4727], ["C", 0.5, 0.3333, 0.4727], ["C", 0.6667, 0.6667, 0.4727], ["C", 0.8333, 0.0, 0.4727], ["C", 0.6667, 0.1667, 0.4727], ["C", 0.8333, 0.5, 0.4727], ["C", 0.0, 0.8333, 0.4727], ["C", 0.0, 0.3333, 0.4727], ["Si", 0.1667, 0.6667, 0.4317], ["Si", 0.3333, 0.0, 0.4317], ["Si", 0.1667, 0.1667, 0.4317], ["Si", 0.3333, 0.5, 0.4317], ["Si", 0.5, 0.8333, 0.4317], ["Si", 0.5, 0.3333, 0.4317], ["Si", 0.6667, 0.6667, 0.4317], ["Si", 0.8333, 0.0, 0.4317], ["Si", 0.6667, 0.1667, 0.4317], ["Si", 0.8333, 0.5, 0.4317], ["Si", 0.0, 0.8333, 0.4317], ["Si", 0.0, 0.3333, 0.4317], ["C", 1.0, 0.5, 0.4181], ["C", 0.1667, 0.8333, 0.4181], ["C", 0.0, 0.0, 0.4181], ["C", 0.1667, 0.3333, 0.4181], ["C", 0.3333, 0.6667, 0.4181], ["C", 0.3333, 0.1667, 0.4181], ["C", 0.5, 0.5, 0.4181], ["C", 0.6667, 0.8333, 0.4181], ["C", 0.5, 1.0, 0.4181], ["C", 0.6667, 0.3333, 0.4181], ["C", 0.8333, 0.6667, 0.4181], ["C", 0.8333, 0.1667, 0.4181], ["Si", 1.0, 0.5, 0.3769], ["Si", 0.1667, 0.8333, 0.3769], ["Si", 0.0, 0.0, 0.3769], ["Si", 0.1667, 0.3333, 0.3769], ["Si", 0.3333, 0.6667, 0.3769], ["Si", 0.3333, 0.1667, 0.3769], ["Si", 0.5, 0.5, 0.3769], ["Si", 0.6667, 0.8333, 0.3769], ["Si", 0.5, 1.0, 0.3769], ["Si", 0.6667, 0.3333, 0.3769], ["Si", 0.8333, 0.6667, 0.3769], ["Si", 0.8333, 0.1667, 0.3769], ["C", 0.1667, 0.6667, 0.3632], ["C", 0.3333, 0.0, 0.3632], ["C", 0.1667, 0.1667, 0.3632], ["C", 0.3333, 0.5, 0.3632], ["C", 0.5, 0.8333, 0.3632], ["C", 0.5, 0.3333, 0.3632], ["C", 0.6667, 0.6667, 0.3632], ["C", 0.8333, 0.0, 0.3632], ["C", 0.6667, 0.1667, 0.3632], ["C", 0.8333, 0.5, 0.3632], ["C", 0.0, 0.8333, 0.3632], ["C", 0.0, 0.3333, 0.3632], ["H", 0.1667, 0.6667, 0.3399], ["H", 0.3333, 0.0, 0.3399], ["H", 0.1667, 0.1667, 0.3399], ["H", 0.3333, 0.5, 0.3399], ["H", 0.5, 0.8333, 0.3399], ["H", 0.5, 0.3333, 0.3399], ["H", 0.6667, 0.6667, 0.3399], ["H", 0.8333, 0.0, 0.3399], ["H", 0.6667, 0.1667, 0.3399], ["H", 0.8333, 0.5, 0.3399], ["H", 0.0, 0.8333, 0.3399], ["H", 0.0, 0.3333, 0.3399], ["Si", 0.9973, 0.498, 0.0002], ["Si", 0.1643, 0.8333, 1.0], ["Si", 0.9917, 0.9964, 0.9995], ["Si", 0.1619, 0.3305, 0.001], ["Si", 0.3288, 0.6686, 0.998], ["Si", 0.329, 0.1669, 0.001], ["Si", 0.4907, 0.499, 0.0001], ["Si", 0.6602, 0.8366, 0.9983], ["Si", 0.4953, 0.0002, 0.9986], ["Si", 0.6578, 0.3376, 0.9983], ["Si", 0.8287, 0.6651, 0.0073], ["Si", 0.829, 0.1696, 0.9991], ["C", 0.1624, 0.6662, 0.013], ["C", 0.3295, 0.9997, 0.0136], ["C", 0.1604, 0.1623, 0.0137], ["C", 0.3273, 0.5017, 0.0136], ["C", 0.4952, 0.8334, 0.0131], ["C", 0.4937, 0.3343, 0.0143], ["C", 0.6622, 0.6681, 0.0126], ["C", 0.8281, 0.0006, 0.0127], ["C", 0.6616, 0.1691, 0.0122], ["C", 0.8306, 0.4985, 0.0138], ["C", 0.997, 0.8325, 0.0139], ["C", 0.9961, 0.3333, 0.0141], ["Si", 0.1667, 0.6664, 0.0544], ["Si", 0.3333, 0.9998, 0.0545], ["Si", 0.1653, 0.1658, 0.0547], ["Si", 0.3319, 0.5003, 0.0544], ["Si", 0.4992, 0.8336, 0.0541], ["Si", 0.4985, 0.3328, 0.0548], ["Si", 0.6654, 0.6671, 0.0551], ["Si", 0.8321, 0.0006, 0.0541], ["Si", 0.6652, 0.1667, 0.0538], ["Si", 0.8332, 0.499, 0.0554], ["Si", 0.0003, 0.8336, 0.0555], ["Si", 0.9995, 0.3334, 0.0548], ["C", 0.1667, 0.5, 0.0683], ["C", 0.3333, 0.8333, 0.0683], ["C", 0.1667, 1.0, 0.0683], ["C", 0.3333, 0.3333, 0.0683], ["C", 0.5, 0.6667, 0.0683], ["C", 0.5, 0.1667, 0.0683], ["C", 0.6667, 0.5, 0.0683], ["C", 0.8333, 0.8333, 0.0683], ["C", 0.6667, 1.0, 0.0683], ["C", 0.8333, 0.3333, 0.0683], ["C", 0.0, 0.6667, 0.0683], ["C", 0.0, 0.1667, 0.0683], ["Si", 0.1667, 0.5, 0.1095], ["Si", 0.3333, 0.8333, 0.1095], ["Si", 0.1667, 1.0, 0.1095], ["Si", 0.3333, 0.3333, 0.1095], ["Si", 0.5, 0.6667, 0.1095], ["Si", 0.5, 0.1667, 0.1095], ["Si", 0.6667, 0.5, 0.1095], ["Si", 0.8333, 0.8333, 0.1095], ["Si", 0.6667, 1.0, 0.1095], ["Si", 0.8333, 0.3333, 0.1095], ["Si", 0.0, 0.6667, 0.1095], ["Si", 0.0, 0.1667, 0.1095], ["C", 0.1667, 0.6667, 0.1232], ["C", 0.3333, 0.0, 0.1232], ["C", 0.1667, 0.1667, 0.1232], ["C", 0.3333, 0.5, 0.1232], ["C", 0.5, 0.8333, 0.1232], ["C", 0.5, 0.3333, 0.1232], ["C", 0.6667, 0.6667, 0.1232], ["C", 0.8333, 0.0, 0.1232], ["C", 0.6667, 0.1667, 0.1232], ["C", 0.8333, 0.5, 0.1232], ["C", 0.0, 0.8333, 0.1232], ["C", 0.0, 0.3333, 0.1232], ["Si", 0.1667, 0.6667, 0.1643], ["Si", 0.3333, 0.0, 0.1643], ["Si", 0.1667, 0.1667, 0.1643], ["Si", 0.3333, 0.5, 0.1643], ["Si", 0.5, 0.8333, 0.1643], ["Si", 0.5, 0.3333, 0.1643], ["Si", 0.6667, 0.6667, 0.1643], ["Si", 0.8333, 0.0, 0.1643], ["Si", 0.6667, 0.1667, 0.1643], ["Si", 0.8333, 0.5, 0.1643], ["Si", 0.0, 0.8333, 0.1643], ["Si", 0.0, 0.3333, 0.1643], ["C", 1.0, 0.5, 0.1778], ["C", 0.1667, 0.8333, 0.1778], ["C", 0.0, 0.0, 0.1778], ["C", 0.1667, 0.3333, 0.1778], ["C", 0.3333, 0.6667, 0.1778], ["C", 0.3333, 0.1667, 0.1778], ["C", 0.5, 0.5, 0.1778], ["C", 0.6667, 0.8333, 0.1778], ["C", 0.5, 1.0, 0.1778], ["C", 0.6667, 0.3333, 0.1778], ["C", 0.8333, 0.6667, 0.1778], ["C", 0.8333, 0.1667, 0.1778], ["Si", 1.0, 0.5, 0.219], ["Si", 0.1667, 0.8333, 0.219], ["Si", 0.0, 0.0, 0.219], ["Si", 0.1667, 0.3333, 0.219], ["Si", 0.3333, 0.6667, 0.219], ["Si", 0.3333, 0.1667, 0.219], ["Si", 0.5, 0.5, 0.219], ["Si", 0.6667, 0.8333, 0.219], ["Si", 0.5, 1.0, 0.219], ["Si", 0.6667, 0.3333, 0.219], ["Si", 0.8333, 0.6667, 0.219], ["Si", 0.8333, 0.1667, 0.219], ["C", 0.1667, 0.6667, 0.2327], ["C", 0.3333, 0.0, 0.2327], ["C", 0.1667, 0.1667, 0.2327], ["C", 0.3333, 0.5, 0.2327], ["C", 0.5, 0.8333, 0.2327], ["C", 0.5, 0.3333, 0.2327], ["C", 0.6667, 0.6667, 0.2327], ["C", 0.8333, 0.0, 0.2327], ["C", 0.6667, 0.1667, 0.2327], ["C", 0.8333, 0.5, 0.2327], ["C", 0.0, 0.8333, 0.2327], ["C", 0.0, 0.3333, 0.2327], ["H", 0.1667, 0.6667, 0.256], ["H", 0.3333, 0.0, 0.256], ["H", 0.1667, 0.1667, 0.256], ["H", 0.3333, 0.5, 0.256], ["H", 0.5, 0.8333, 0.256], ["H", 0.5, 0.3333, 0.256], ["H", 0.6667, 0.6667, 0.256], ["H", 0.8333, 0.0, 0.256], ["H", 0.6667, 0.1667, 0.256], ["H", 0.8333, 0.5, 0.256], ["H", 0.0, 0.8333, 0.256], ["H", 0.0, 0.3333, 0.256], ["O", 0.9501, 0.0024, 0.7786], ["Hf", 0.305, 0.3943, 0.7612], ["N", 0.1926, 0.9955, 0.6821], ["Hf", 0.4125, 0.3497, 0.8331], ["N", 0.0452, 0.431, 0.7978], ["O", 0.3396, 0.8252, 0.6806], ["O", 0.0949, 0.9736, 0.7392], ["N", 0.9335, 0.661, 0.925], ["O", 0.3456, 0.2799, 0.6902], ["O", 0.9669, 0.0812, 0.8472], ["N", 0.6048, 0.864, 0.7926], ["O", 0.7756, 0.3898, 0.7877], ["O", 0.6753, 0.8577, 0.8503], ["O", 0.3342, 0.1687, 0.9652], ["Hf", 0.9174, 0.352, 0.7605], ["O", 0.9764, 0.9653, 0.9647], ["O", 0.2873, 0.305, 0.9137], ["Hf", 0.1813, 0.6573, 0.7081], ["N", 0.6722, 0.8327, 0.6336], ["Ga", 0.0424, 0.3293, 0.7028], ["O", 0.6447, 0.8346, 0.9631], ["O", 0.0364, 0.5206, 0.7381], ["O", 0.4383, 0.2141, 0.8574], ["O", 0.7171, 0.1542, 0.8558], ["O", 0.7176, 0.3997, 0.8541], ["Hf", 0.4798, 0.7089, 0.8229], ["Hf", 0.3126, 0.013, 0.9352], ["O", 0.0023, 0.1366, 0.6899], ["N", 0.1414, 0.9837, 0.9086], ["Hf", 0.906, 0.5605, 0.8802], ["O", 0.8327, 0.155, 0.6313], ["O", 0.571, 0.4293, 0.8016], ["Hf", 0.9718, 0.8105, 0.7696], ["O", 0.477, 0.5034, 0.9654], ["O", 0.8597, 0.1718, 0.8062], ["O", 0.1776, 0.8491, 0.6313], ["Hf", 0.15, 0.1605, 0.888], ["O", 0.1012, 0.7599, 0.7873], ["O", 0.4755, 0.1824, 0.9159], ["Hf", 0.0193, 0.8193, 0.6626], ["O", 0.7996, 0.3707, 0.9059], ["O", 0.5215, 0.5009, 0.6317], ["O", 0.6559, 0.9809, 0.6847], ["O", 0.3266, 0.8458, 0.9187], ["O", 0.6281, 0.0223, 0.9055], ["O", 0.496, 0.97, 0.631], ["Hf", 0.4693, 0.3632, 0.9367], ["Hf", 0.5325, 0.7461, 0.755], ["Ga", 0.8102, 0.475, 0.9411], ["O", 0.3655, 0.7263, 0.7352], ["N", 0.9988, 0.4965, 0.6331], ["Ga", 0.6781, 0.67, 0.6494], ["O", 0.3213, 0.683, 0.9624], ["O", 0.5384, 0.5543, 0.7413], ["O", 0.8113, 0.6305, 0.7485], ["O", 0.8302, 0.7661, 0.8046], ["O", 0.4811, 0.9908, 0.9631], ["O", 0.7725, 0.8526, 0.905], ["Hf", 0.8697, 0.4648, 0.6634], ["O", 0.2526, 0.2956, 0.8007], ["Hf", 0.3567, 0.9974, 0.6571], ["N", 0.0976, 0.2874, 0.742], ["Hf", 0.1447, 0.6662, 0.9327], ["Hf", 0.802, 0.9575, 0.8114], ["N", 0.5388, 0.5656, 0.8445], ["Hf", 0.2984, 0.105, 0.7204], ["O", 0.8605, 0.3005, 0.6899], ["O", 0.6068, 0.4975, 0.9073], ["N", 0.0039, 0.0025, 0.6354], ["O", 0.1634, 0.8366, 0.9641], ["O", 0.1771, 0.3205, 0.6321], ["N", 0.9726, 0.1416, 0.9068], ["Hf", 0.2025, 0.5299, 0.8731], ["Hf", 0.6209, 0.662, 0.885], ["N", 0.6508, 0.3725, 0.9628], ["Hf", 0.6486, 0.1389, 0.7104], ["Hf", 0.7465, 0.5857, 0.8274], ["Hf", 0.6346, 0.4224, 0.7597], ["O", 0.118, 0.6562, 0.8865], ["N", 0.35, 0.1752, 0.6339], ["Hf", 0.7168, 0.6729, 0.7108], ["O", 0.557, 0.6677, 0.6836], ["N", 0.0041, 0.6571, 0.6871], ["Hf", 0.947, 0.8677, 0.9269], ["O", 0.3548, 0.6659, 0.6309], ["O", 0.7443, 0.8481, 0.7349], ["O", 0.9913, 0.4936, 0.9637], ["O", 0.4023, 0.2794, 0.7514], ["O", 0.2399, 0.3414, 0.8566], ["N", 0.0117, 0.3864, 0.856], ["O", 0.153, 0.3155, 0.9661], ["Hf", 0.8389, 0.3377, 0.827], ["O", 0.7022, 0.3218, 0.7345], ["O", 0.688, 0.5135, 0.6805], ["Hf", 0.0763, 0.2846, 0.8239], ["Hf", 0.9424, 0.0625, 0.7374], ["Hf", 0.8286, 0.014, 0.6581], ["Hf", 0.6094, 0.2216, 0.882], ["Hf", 0.5139, 0.3411, 0.6606], ["O", 0.8408, 0.6694, 0.632], ["Hf", 0.5133, 0.8481, 0.9327], ["O", 0.4038, 0.5842, 0.7852], ["O", 0.1889, 0.499, 0.69], ["O", 0.8401, 0.1849, 0.964], ["Hf", 0.01, 0.2917, 0.9376], ["O", 0.8416, 0.8244, 0.6806], ["O", 0.8002, 0.1365, 0.7406], ["Ga", 0.1221, 0.6274, 0.811], ["O", 0.5347, 0.1758, 0.6776], ["O", 0.4608, 0.688, 0.9018], ["N", 0.2811, 0.6605, 0.8361], ["O", 0.4436, 0.0501, 0.7276], ["Hf", 0.4861, 0.7855, 0.6615], ["O", 0.8157, 0.6805, 0.8672], ["O", 0.1396, 0.4831, 0.918], ["Hf", 0.789, 0.0318, 0.8802], ["O", 0.6782, 0.3527, 0.6327], ["O", 0.9424, 0.5815, 0.8328], ["Hf", 0.1754, 0.1728, 0.6583]]}, "definitions": "The barrier for holes is the channel's valence edge less the insulator's, and that for electrons is the insulator's conduction edge less the channel's. By our own rule, the glass's valence edge passes over one filled level for every 20 anions, which in oxides usually puts it 0.2 to 0.7 eV under the highest, and with nitrogen can put it further. Its conduction edge passes over up to as many empty levels that are spread over fewer than ten atoms.", "run_times": ["r²SCAN and HSE06 on the channel's crystal (8 atoms): 8 s on 16 vCPUs (Intel Xeon).", "melt, quench and vibrations of the glass with PET-MAD, 6 runs (108 atoms): 1,229 to 2,431 s each on 4 vCPUs (AMD EPYC, Intel Xeon).", "r²SCAN relaxation of the glass in the DFT code, 6 runs (108 atoms): 190 to 1,023 s each on 16 vCPUs (AMD EPYC, Intel Xeon).", "levels of the glass in the DFT code, once with HSE06 and twice with dielectric-dependent PBE0, 6 runs (108 atoms): 527 to 1,532 s each on 16 vCPUs (AMD EPYC, Intel Xeon).", "melt and quench of the insulator on the channel with PET-MAD, 10 runs (287 atoms): 1,191 to 4,056 s each on 16 vCPUs (AMD EPYC).", "r²SCAN relaxation of the stack in the DFT code, 10 runs (383 atoms): 319 to 854 s each on 16 vCPUs (AMD EPYC, Intel Xeon)."]}